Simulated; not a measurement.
{"step": "vtms* → Si(CH3)3* + CH2CH*", "abbreviations": {"vtms": "vinyltrimethylsilane, SiC5H12"}, "face": "Cu(111)", "about": "Part of a network of reactions for the thermal atomic layer deposition of Cu on itself. The slab was cut from the crystal at rev-vdW-DF2's lattice (a = 3.608 Å), and is 6.2 Å thick, with its lowest 50% of atoms held. In rev-vdW-DF2's tests of this slab with Cl, CO and an adatom, a finer k-mesh than the energies' moved an energy of adsorption by up to 0.02 eV (1.4%), a wider cell (where the site was the same) by 0.03 eV (2.2%), and more held layers by 0.04 eV (3.0%), where the percentages are of those energies' mean size.", "method": "Plane-wave PAW DFT in our DFT code. rev-vdW-DF2 made the structures and vibrations, from starts that learned potentials proposed, and r²SCAN+rVV10, optB88-vdW and RPBE are single points on those structures. optB88-vdW is close kin to rev-vdW-DF2, so their agreement shows little, and RPBE has no dispersion, so it binds large fragments too weakly. A star marks what is adsorbed. Each fragment is alone in its cell on a clean face, where a film that grows is crowded and rough. Energies are electronic, with no zero-point energy unless they say so. The slab is Cu64, with its lowest 32 atoms held, in a cell of 0.90 nm² by 25 Å, with a dipole correction. Its k-mesh is 2×2 shifted for structures and 4×4 shifted for energies, which are extrapolated from a Gaussian smearing of 0.2 eV. Each energy had a search for lower electronic states. rev-vdW-DF2's also tested for a magnet, and the other methods have spin only where it found one. Wavenumbers are with the slab held still, so by the reduced mass the stretch of a bond to one of its atoms is too low, by up to about half where that atom is much the lighter. Reactants and products are each at their lowest found, and apart, from runs that aren't among those timed here. For a metal complex that any cycle doses, a whole silane, H2, O2, O3 and N2O, that is only among the forms in which it lands from the gas. Free molecules and solids were relaxed in rev-vdW-DF2 too, in cells and meshes of their own, and each method has one cutoff for them and the slab. Atoms count as bonded within 1.22 times the sum of their covalent radii plus 0.1 Å, and hollows of different stacking aren't told apart.", "search": "The learned potential PET-MAD began 18 scans and 40 guesses with the bonds half made, and refined the lowest, which it also tried at 24 other places. Another learned potential climbed from 32 copies of the lowest tops. DFT tried 2 of the lowest paths, and a lower one may exist. Moves between sites and conformers are taken to be faster than the step. One calculator jumped between all these structures, which is the likely cause of any warning on its trajectory's energy.", "known_errors": ["Against 15 barriers of small molecules on Ru, Rh, Ir and NiAl, derived from measurements (three are those of functionals that match molecular beams, one of them RPBE), the mean absolute error was 0.41 eV (46% of the mean size) in rev-vdW-DF2, 0.50 (55%) in r²SCAN+rVV10, 0.35 (39%) in optB88-vdW and 0.16 (18%) in RPBE. On average rev-vdW-DF2 put the 7 from the gas 0.56 eV (77%) too low, the 5 splittings on the surface 0.29 eV (31%) too low and the 3 recombinations 0.28 eV (22%) too high. In rev-vdW-DF2, 29 differences between them of over 0.2 eV (0.87 on average) were 58% off, and 86% had the right sign. So rev-vdW-DF2 missed our pass mark (0.2 eV and 25%, with differences under 50% off and 85% right in sign). RPBE met it. Trends between faces are barely tested. No measured case had a halogen, a precursor or a large ligand, or was on Mo or a silicide.", "A random 162 steps were searched again on PET-MAD alone, about three times as hard and from another seed. In rev-vdW-DF2 its top was over 0.1 eV lower (about 14% of a typical barrier) in 24, and that much higher in 11. Only 10 of the lower ones were converged saddles that lead to the products, and those were at most 0.5 eV lower.", "As a test of the program alone, VASP made r²SCAN+rVV10 single points on the same structures for 1099 steps of smaller fragments without spin. Its barriers differed from our DFT code's by a mean 0.004 eV (0.6% of their mean size), and by at most 0.03."], "outcome": "The top is a saddle that was converged on DFT's forces, with a negative curvature along its mode. DFT relaxations from its two sides gave the structures before and after it. Those could stop at 0.05 eV/Å, so either may be a shelf and no true minimum.", "top_above_the_reactants_eV": {"rev-vdW-DF2": 0.88, "r²SCAN+rVV10": 0.8, "optB88-vdW": 0.97, "RPBE": 1.17, "range": "0.37 eV, 39% of their mean size (0.17 eV without RPBE)"}, "top_above_the_free_molecule_eV": {"rev-vdW-DF2": 0.29, "r²SCAN+rVV10": -0.11, "optB88-vdW": 0.31, "RPBE": 1.79, "range": "1.90 eV, 304% of their mean size (0.42 eV without RPBE)", "signs": "differ"}, "reaction_energy_eV": {"rev-vdW-DF2": 0.44, "r²SCAN+rVV10": 0.26, "optB88-vdW": 0.54, "RPBE": 0.67, "range": "0.41 eV, 86% of their mean size (0.28 eV without RPBE)", "signs": "agree"}, "rates": {"about": "By transition-state theory, at kT/h over the highest in free energy of the top and the two sides, with no tunnelling, diffusion or count of equivalent paths. Where two fragments meet, a constant is per site, and is to be multiplied by both coverages. The adsorbate's atoms vibrate harmonically on a rigid slab, with imaginary modes and those under 50 cm⁻¹ raised to that, which understates the entropy of what is loosely bound.", "°C": [200, 300, 400], "forward": {"rev-vdW-DF2_zero_point_change_to_the_top_eV": -0.02, "rev-vdW-DF2_prefactor_over_the_top_at_300_°C_per_s": "6.2e+11", "log10_rate_constant_per_s": {"rev-vdW-DF2": [2.6, 4.2, 5.4], "r²SCAN+rVV10": [3.5, 5.0, 6.0], "optB88-vdW": [1.7, 3.5, 4.7], "RPBE": [-0.5, 1.6, 3.2], "range": [4.0, 3.4, 2.8], "range_without_RPBE": [1.8, 1.5, 1.3]}}, "backward": {"rev-vdW-DF2_zero_point_change_to_the_top_eV": 0.03, "rev-vdW-DF2_prefactor_over_the_top_at_300_°C_per_s": "6.1e+11", "log10_rate_constant_per_s": {"rev-vdW-DF2": [6.9, 7.7, 8.3], "r²SCAN+rVV10": [5.8, 6.9, 7.6], "optB88-vdW": [7.0, 7.8, 8.4], "RPBE": [6.2, 7.2, 7.8], "range": [1.2, 0.9, 0.8], "range_without_RPBE": [1.2, 0.9, 0.8]}}, "from_the_gas": {"about": "Of an ideal gas that is trapped at every collision, and then either leaves or takes this step, on 15 sites a nm².", "collisions_per_site_and_s_at_10_Pa": [8100.0, 7300.0, 6800.0], "log10_chance_per_collision": {"rev-vdW-DF2": [-8.8, -8.2, -7.7], "r²SCAN+rVV10": [-4.7, -4.8, -4.8], "optB88-vdW": [-9.0, -8.4, -7.9], "RPBE": [-24.8, -21.4, -19.0], "range": [20.1, 16.6, 14.2], "range_without_RPBE": [4.3, 3.6, 3.1]}}}, "in_rev-vdW-DF2": {"apart": {"vtms*": "C to 1 Cu (×2)", "Si(CH3)3*": "Si to 3 Cu", "CH2CH*": "C to 3 Cu; C to 1 Cu"}, "along_the_path": {"before": {"eV_against_the_top_on_the_structures_mesh": -0.76, "parting_C4–Si6_Å": 1.91, "bonded": "C to 1 Cu (×2)"}, "top": {"eV_against_the_top_on_the_structures_mesh": 0.0, "parting_C4–Si6_Å": 2.49, "bonded": "C to 1 Cu; C to 3 Cu; Si to 1 Cu"}, "after": {"eV_against_the_top_on_the_structures_mesh": -0.45, "parting_C4–Si6_Å": 4.42, "bonded": "C to 1 Cu; C to 3 Cu; Si to 3 Cu"}}, "at_the_top": {"bonds_to_the_slab_Å": {"C1–Cu(s)": [2.13], "C4–Cu(s)": [1.97, 2.13, 2.36], "Si6–Cu(s)": [2.47]}, "own_bonds_Å": {"C1–C4": 1.4, "Si6–C7": 1.89, "Si6–C11": 1.91, "Si6–C15": 1.9}, "bader_charge_e": -0.19, "bader_charges_e": {"C1": -0.13, "C4": -0.41, "Si6": 2.27, "C7": -0.7, "C11": -0.69, "C15": -0.68}, "work_function_eV": {"clean": 5.02, "with_it": 4.12}, "d_band_centre_of_the_bonded_atoms_when_clean_eV": -2.44, "largest_move_of_a_slab_atom_Å": 0.37, "wavenumbers_cm-1": "93i 37 45 82 111 134 141 175 189 196 207 233 249 280 298 325 429 593 600 635 669 678 708 743 811 822 836 846 929 938 1186 1205 1227 1230 1242 1380 1385 1395 1400 1409 1416 1435 2819 2890 2924 2928 2967 2992 2996 3001 3003 3031 3041 3083", "structure_Å": "C1 0.00 0.00 2.19; H2 0.07 0.92 2.78; H3 -0.94 -0.56 2.29; C4 1.15 -0.59 1.65; H5 2.08 -0.06 1.96; Si6 1.56 -2.81 2.70; C7 -0.15 -3.17 3.41; H8 -0.87 -2.35 3.33; H9 -0.58 -4.05 2.92; H10 -0.02 -3.40 4.49; C11 2.47 -4.48 2.89; H12 2.44 -4.69 3.98; H13 3.52 -4.44 2.58; H14 1.97 -5.31 2.37; C15 2.59 -1.73 3.87; H16 3.53 -1.41 3.39; H17 2.86 -2.34 4.74; H18 2.06 -0.83 4.22; Cu(s) 0.01 0.25 0.07; Cu(s) 1.31 -2.07 0.36; Cu(s) 2.60 0.23 -0.03"}}, "notes": ["vtms* is taken as it lands from the gas, with no full bond from its Si to the slab. A form with one may be much lower, and may be the one in which it lands on another face.", "In RPBE the reactant lies above the free molecule at this structure, so that method's rates here mean little."], "run_times": ["a search for a fragment's poses with the learned potential PET-MAD (82 atoms): 1,053 s on 16 vCPUs (Intel Xeon).", "a search for a step's saddles with the learned potential PET-MAD (82 atoms): 568 s on 16 vCPUs (AMD EPYC).", "rev-vdW-DF2 search for a saddle and its ends in our DFT code, with the learned potential PET-MAD choosing the steps, 2 runs (82 atoms): 612 to 687 s each on 16 vCPUs (AMD EPYC).", "rev-vdW-DF2 relaxation of a slab in our DFT code (64 atoms): 33 s on 16 vCPUs (AMD EPYC).", "rev-vdW-DF2 single point on a slab in our DFT code, with a search for lower electronic states, 3 runs (64 to 82 atoms): 22 to 388 s each on 16 vCPUs (AMD EPYC).", "r²SCAN+rVV10 single point on a slab in our DFT code, with a search for lower electronic states, 2 runs (64 to 82 atoms): 210 to 269 s each on 16 vCPUs (AMD EPYC).", "optB88-vdW single point on a slab in our DFT code, with a search for lower electronic states, 2 runs (64 to 82 atoms): 73 to 132 s each on 16 vCPUs (Intel Xeon).", "RPBE single point on a slab in our DFT code, with a search for lower electronic states, 2 runs (64 to 82 atoms): 50 to 71 s each on 16 vCPUs (AMD EPYC, Intel Xeon).", "searches for saddles and their ends with a learned potential, and not DFT (82 atoms): 14 s on one shared H100.", "rev-vdW-DF2 force constants of an adsorbate by finite differences in our DFT code, 3 runs (82 atoms): 547 to 1,767 s each on 16 vCPUs (AMD EPYC, Intel Xeon)."]}